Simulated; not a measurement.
{"formula": "La2TiRh3As4", "space_group": "P-4m2", "property": "relaxed structure and formation energy", "method": {"name": "r²SCAN", "program": "dft", "known_error": "On compounds other than oxides and halides in our tests, it missed measured formation enthalpies by 0.06 eV per atom and volumes by 1.6% on average. Its competing phases and elements may have used any of our builds. Put on one zero, their energies agreed within 0.13 meV per atom in nine of ten, but about one magnetic run in fifty ended in another state."}, "notes": ["A learned potential took the relaxation's first steps, and DFT finished it. No distortion of lower symmetry was looked for, except any that an order of spins or orbitals brings, so the crystal may be unstable against one.", "The hull is built from a list of measured and predicted phases of these elements, in the same method. Most of those were relaxed by a learned potential and then loosely by DFT, which in a few left the potential's cell as it was.", "In our tests the cohesive energies of 22 transition metals missed by 0.4 eV per atom on average, and a compound carries its elements' errors in proportion.", "The states at the Fermi level are averaged over about 0.1 eV.", "A label such as Rh1 counts that element's sites, in the structure's order.", "Our list of phases has no other structure of this formula, so none was compared."], "structure": {"cell": {"a": 4.328, "c": 10.211}, "sites": [["La", "2g", 0, 0.5, 0.2663], ["Ti", "1a", 0, 0, 0], ["Rh", "1b", 0.5, 0.5, 0], ["Rh", "2g", 0, 0.5, 0.6123], ["As", "1c", 0.5, 0.5, 0.5], ["As", "1d", 0, 0, 0.5], ["As", "2g", 0, 0.5, 0.8612]], "relaxed_in": "r²SCAN", "before_relaxation": {"source": "a calculated one from the Alexandria database", "space_group": "P-4m2", "cell": {"a": 4.324, "c": 10.363}, "sites": [["La", "2g", 0, 0.5, 0.2649], ["Ti", "1a", 0, 0, 0], ["Rh", "1b", 0.5, 0.5, 0], ["Rh", "2g", 0, 0.5, 0.6178], ["As", "1c", 0.5, 0.5, 0.5], ["As", "1d", 0, 0, 0.5], ["As", "2g", 0, 0.5, 0.8612]]}}, "values": {"formation_energy_eV_per_atom": -1.101, "energy_above_hull_meV_per_atom": 104, "cohesive_energy_eV_per_atom": 5.14, "band_gap_eV": 0.0, "states_at_fermi_level_per_eV_per_atom": 0.28, "unenhanced_sommerfeld_coefficient_mJ_per_K2_per_mol_of_atoms": 0.67, "density_g_per_cm3": 8.11, "volume_Å3_per_atom": 19.13, "magnetic_order": "none", "dimensions_of_bonding": 3, "is_polar": false, "nearest_neighbours_Å": {"Rh–As": 2.45, "Ti–As": 2.59, "La–As": 3.22}, "neighbours": {"La": "8 As (4 at 3.22 and 4 at 3.33 Å), 7 Rh (4 at 3.30, 2 at 3.48 and 1 at 3.53 Å) and 2 Ti at 3.48 Å [1 more As at 4.14 Å]", "Ti": "4 As at 2.59 Å, 4 Rh at 3.06 Å and 4 La at 3.48 Å [TiAs₄ tetrahedron, angles 107 to 114°]", "Rh1": "4 As at 2.59 Å, 4 Ti at 3.06 Å and 4 La at 3.48 Å [RhAs₄ tetrahedron, angles 107 to 114°]", "Rh2": "5 As (4 at 2.45 and 1 at 2.54 Å) and 5 La (4 at 3.30 and 1 at 3.53 Å) [distorted RhAs₅ square pyramid]", "As1 and As2": "4 Rh at 2.45 Å and 4 La at 3.22 Å", "As3": "3 Rh (1 at 2.54 and 2 at 2.59 Å), 2 Ti at 2.59 Å and 4 La at 3.33 Å"}, "shortest_distances_of_other_pairs_Å": {"Rh–Rh": 3.82}, "lowest_mixture_of_other_formulas": [{"formula": "LaRh2As2", "space_group": "P4/nmm", "share_of_atoms": 0.5, "formation_energy_eV_per_atom": -1.066, "structure_is_from": "the Materials Project"}, {"formula": "TiRhAs", "space_group": "F-43m", "share_of_atoms": 0.3, "formation_energy_eV_per_atom": -1.013, "structure_is_from": "OQMD"}, {"formula": "LaAs", "space_group": "Fm-3m", "share_of_atoms": 0.2, "formation_energy_eV_per_atom": -1.838, "structure_is_from": "the Materials Project"}], "energy_above_that_mixture_meV_per_atom": 104}, "notes_on_the_results": {"notes": ["Through its 8 As, La shares faces with 4 La and 5 Rh, edges with 4 La, 2 Ti and 2 Rh, and corners with 4 La, 4 Ti and 8 Rh. Through its 4 As, Ti shares edges with 4 La and 4 Rh, and corners with 8 La, 4 Ti (Ti–As–Ti 114°) and 4 Rh. Through its 4 As, Rh1 shares edges with 4 La and 4 Ti, and corners with 8 La and 8 Rh (Rh–As–Rh 114 to 123°). Through its 5 As, Rh2 shares faces with 5 La, edges with 4 Rh, and corners with 4 La, 2 Ti and 6 Rh (Rh–As–Rh 123 to 124°).", "The formation energy is relative to double hcp La, ω-Ti (lower in r²SCAN than its usual form), fcc Rh and black As (not its usual form).", "The TiRhAs in the mixture lies 53 meV per atom below a measured form, which is in space group Pnma (COD 1008991).", "No lower state came from starting with parallel or opposed spins."]}, "run_times": {"relaxation_and_ground_state": ["The learned potential PET-MAD, first guess at the structure, which DFT may not use (10 atoms): 9 s on 4 vCPUs (AMD EPYC).", "r²SCAN single point, 9 runs (10 atoms): from 12 s (200 k-points, light settings) to 30 s (192 k-points, spin-polarised, light settings) on 4 vCPUs (AMD EPYC), summing to 3.0 min.", "r²SCAN single point, 3 runs (20 atoms, spin-polarised, light settings): from 19 s (100 k-points) to 34 s (128 k-points) on 16 vCPUs (AMD EPYC), summing to 75 s.", "r²SCAN relaxation (10 atoms, 196 k-points, 5 steps): 26 s on 4 vCPUs (AMD EPYC).", "r²SCAN single point with band energies (10 atoms, 256 k-points, bands at 126 k-points): 21 s on 16 vCPUs (AMD EPYC).", "Together these used 40 vCPU-minutes."]}}